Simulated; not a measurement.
{"subject": "A step of wet etching: the Si–H bond of SiH(GeH₃)(OH)–H, attacked in water by H₂O₂, as an oxidant, with 3 further water molecules", "context": "The cluster is a free molecule that stands for one site of SiGe, with no lattice to hold it. The etchant is met in peroxide baths. Clusters and etchants are crossed systematically, so this needn't be a workable etch, and one step's rate isn't a film's etch rate.", "cluster_smiles": "O[SiH:1]([GeH3])[H:2]", "etchant_smiles": "[OH:3][OH:4]", "numbered_atoms": "1 is the centre, 2 leaves it, and 3 or an atom like it attacks, and parts from 4. Protons on N, O, S and halogens are free to move, so the names are of the starting forms.", "total_charge": 0, "method": {"search": "A learned potential (OrbMol-v2), with a correction for the solvent that we fitted to DFT, searched at random for the complexes, intermediates and saddles, with protons passing directly or by way of the other molecules. It kept only paths on which the named etchant breaks the named bond, though a water may bind the centre too, and which leave the cluster's other bonds whole. So an attack by another of the molecules, on another bond or on a capping group may be faster. Most of that search ran on a quicker network that we taught to copy the potential, which then refined the lowest. All structures are closed shells, so no path by way of radicals, or of the solid's own electrons and holes, was searched.", "structures_and_vibrations": "B3LYP-D4 in PySCF, in a C-PCM continuum of water with SMD's radii (but at least 2 Å for metals), then converged the lowest candidates, followed each saddle downhill to both its ends by relaxations in short steps, and gave the vibrations, by differences of its forces. Its basis is def2-SVP on H to F, and def2-TZVP on heavier atoms without the main groups' f functions, with diffuse functions on N, chalcogens and halogens. Every structure, vibration and energy here is from DFT or beyond. ", "energies": "Final energies are single points by PySCF, in the def2-TZVPD basis with density fitting, in SMD's continuum of water at 25 °C, with SMD18's radii for Br and I and at least 2 Å for each metal. Elements past Kr have def2's scalar-relativistic core potentials, and there is no other relativity, no spin–orbit coupling and no counterpoise correction. The second continuum is C-PCM, with 1.2 times the van der Waals radii (1.32 Å for H, and at least 2.4 Å for metals) and no surface tensions. The values in a vacuum are on the same structures. There most ions with two or more negative charges don't bind their last electrons, which only the basis holds in. CCSD(T) is a composite estimate of its basis limit in a vacuum, with ωB97M-V's solvation energy added: Hartree–Fock in quadruple zeta, MP2's correlation extrapolated from triple and quadruple zeta (both by PySCF), and Psi4's DLPNO-CCSD(T) less its local MP2 in triple zeta, with its normal cut-offs, but for a tight one on pairs and looser ones on triples. The bases are jun-cc-pV(n+d)Z for H, B to F and Al to Cl, cc-pwCVnZ for the d block, and aug-cc-pwCVnZ less its highest diffuse shell for the heavier p block, with core potentials from Cu on. The d block's outer cores and the heavier p block's d shells are correlated, and other cores are frozen. On 14 small reactions of ours, the local approximation was 0.014 eV (0.6% of their mean size) from canonical CCSD(T) on average, and at most 0.04 eV (3%), and bound every complex a little too weakly.", "charges_and_bond_orders": "Charges, Wiberg's bond orders (both in intrinsic atomic orbitals) and frontier levels are ωB97M-V's in SMD. Atoms are numbered by their lines in that point's own structure, and angles are in degrees.", "free_energies": "A free energy adds to each method's energy the zero-point and thermal terms of a rigid rotor and harmonic oscillator, with Grimme's free-rotor entropy for soft modes, at 1 mol/L. Each state is the lowest arrangement that was found for it, with no symmetry number or entropy of conformers, so values are for one bond. Changes of conformer and of hydrogen bonds, the moves of protons away from an intermediate's centre or within the reactants' and products' complexes, and a metal's uptake of water are all taken to be fast.", "barriers_and_rates": "The barrier is the largest rise in free energy along the path, from the separate reactants, their complex, or any intermediate that is reached before that rise's top. B3LYP-D4, with estimated thermal terms, judges which minima off the path are so reached. But where such a minimum seemed deep enough to raise the barrier, and its way in lay within about 30 kJ/mol of that top, ωB97M-V at 25 °C settles it for all methods. Every method's barrier is along the path that is lowest by ωB97M-V, which needn't be its own lowest. Rates are Eyring's, with no tunnelling or recrossing. The continuum is that of pure water at 25 °C at every temperature, which is a rough stand-in for a hot or concentrated bath, and its own entropy is counted in the energy. Bringing molecules together costs a gas's entropy here, so a barrier from the separate reactants probably grows too fast with temperature, by roughly 15 kJ/mol in 100 K, and these rates give no reliable activation energy."}, "known_errors": "These calculations missed their check against measurements, in every method. On 31 measured rates of molecules in water, ωB97M-V's barriers are 13 kJ/mol (17%) off on average, which is over a hundredfold in rate. It orders 49 of 53 clearly different pairs of molecules' rates rightly, but its differences are about as far off as the measured ones are large. Against 19 etch rates of Si, Ge and their compounds, each taken as one site's barrier, it's 27 kJ/mol (30%) off, and orders only 16 of 21 clear pairs rightly, so it doesn't predict selectivities. Its 22 activation energies are 30 kJ/mol (51%) too low on average. No molecule tested an oxidation, fluoride's attack on Si, or any bond of Si or Ge but Si–O, and nothing tested HfO₂, ZrO₂, a low-k film or any III–V compound but AlN. For Si–Si and Si–H bonds, ωB97M-V's barriers are 4 kJ/mol (5%) off on average against five etch rates of silicon, in baths with no oxidant. In our oxidations by peroxides, ωB97M-V is on average 14 kJ/mol (about 12% of the barrier) above CCSD(T) at 100 highest saddles whose O–O is over 1.7 Å, by up to 49, but on average level with it at 292 shorter ones. So a barrier with a long O–O is probably too high, and its choice between two mechanisms with unlike O–O lengths is unreliable. The products' complex is the lowest oxidised form that was found, which may lie further steps beyond the last saddle. In our own tests, three new searches in place of the one, with an earlier and less thorough way of following them up, moved 102 barriers by 4 kJ/mol (6%) on average, 13 of them by over 10, and by at most 26. Converging and vibrating the structures again in a triple-zeta basis on every atom moved 21 smaller cases' barriers by 1.2 kJ/mol (1.4%) on average, and by at most 4. The forces leave out the grid's response. Adding it, on a finer grid, moved 34 structures' free energies by 0.3 kJ/mol on average (0.4% of a typical barrier), and by at most 3.", "separate_reactants": {"about": "The zero of every level is the cluster alone at 1 mol/L, and the etchant together with its waters at 1 mol/L, each in the continuum.", "cluster": {"centre": "Si2", "centre's_charge": 0.92, "centre's_neighbours": [{"atoms": "Si2–H5", "group": "H, which leaves", "length_ang": 1.482, "bond_order": 0.93, "charge": -0.16}, {"atoms": "Si2–O1", "group": "OH", "length_ang": 1.669, "bond_order": 0.75, "charge": -0.91, "hydrogen_bonds_accepted": 0, "angle_from_the_leaving_atom": 105}, {"atoms": "Si2–Ge3", "group": "GeH₃", "length_ang": 2.392, "bond_order": 0.96, "charge": 0.18, "angle_from_the_leaving_atom": 111}, {"atoms": "Si2–H6", "group": "H", "length_ang": 1.488, "bond_order": 0.9, "charge": -0.18, "angle_from_the_leaving_atom": 109}], "highest_filled_eV": -9.682, "lowest_empty_eV": 0.951}, "etchant_with_its_waters": {"molecules": "H₂O₂ + 3 H₂O", "highest_filled_eV": -10.452}}, "mechanism": "oxidation in several steps", "lowest_path_found": [{"point": "the reactants' complex", "molecules": "GeSiH₆O + H₂O₂ + 3 H₂O", "free_energy_at_25_C_kJ_per_mol": {"ωB97M-V": 23.8, "PBE0-D3(BJ)": 18.1, "r²SCAN-D4": 17.6, "LC-ωPBE-D3(BJ)": 25.4, "ωB97M-V in C-PCM": 27.5}, "energy_without_thermal_terms_by_ωB97M-V_kJ_per_mol": -35.4, "centre": "Si2", "centre's_charge": 0.91, "centre's_neighbours": [{"atoms": "Si2–H4", "group": "H, which leaves", "length_ang": 1.488, "bond_order": 0.91, "charge": -0.17}, {"atoms": "Si2–O1", "group": "OH", "length_ang": 1.662, "bond_order": 0.75, "charge": -0.9, "hydrogen_bonds_accepted": 1, "angle_from_the_leaving_atom": 110}, {"atoms": "Si2–Ge3", "group": "GeH₃", "length_ang": 2.394, "bond_order": 0.95, "charge": 0.17, "angle_from_the_leaving_atom": 109}, {"atoms": "Si2–H11", "group": "H", "length_ang": 1.483, "bond_order": 0.93, "charge": -0.16, "angle_from_the_leaving_atom": 109}], "imaginary_modes_counted_as_real_per_cm": ["25i"]}, {"point": "saddle 1", "what": "Between the two ends of its descents, Si2–O6 forms, H16 moves from O6 to O8 and H20 moves from O8 to O7.", "unstable_mode_per_cm": "518i", "that_mode_mostly_changes": ["O8–H20", "O7–H20"], "free_energy_at_25_C_kJ_per_mol": {"ωB97M-V": 76.2, "PBE0-D3(BJ)": 70.2, "r²SCAN-D4": 57.3, "LC-ωPBE-D3(BJ)": 76.1, "ωB97M-V in C-PCM": 83.3}, "energy_without_thermal_terms_by_ωB97M-V_kJ_per_mol": 23.8, "note": "By ωB97M-V, with the thermal terms, it lies under a neighbouring minimum, and so is no barrier from that side.", "centre": "Si2", "centre's_charge": 0.92, "centre's_neighbours": [{"atoms": "Si2–H4", "group": "H, which leaves", "length_ang": 1.488, "bond_order": 0.89, "charge": -0.2}, {"atoms": "Si2–O1", "group": "OH", "length_ang": 1.791, "bond_order": 0.53, "charge": -0.92, "hydrogen_bonds_accepted": 1, "angle_from_the_leaving_atom": 89}, {"atoms": "Si2–Ge3", "group": "GeH₃", "length_ang": 2.433, "bond_order": 0.88, "charge": 0.11, "angle_from_the_leaving_atom": 127}, {"atoms": "Si2–O6", "group": "O(O)", "length_ang": 1.908, "bond_order": 0.42, "charge": -0.53, "hydrogen_bonds_accepted": 1, "angle_from_the_leaving_atom": 88}, {"atoms": "Si2–H11", "group": "H", "length_ang": 1.489, "bond_order": 0.9, "charge": -0.19, "angle_from_the_leaving_atom": 117}], "other_changing_bonds": [{"atoms": "O6–H16", "length_ang": 1.568, "bond_order": 0.17}, {"atoms": "O7–H20", "length_ang": 1.182, "bond_order": 0.45}, {"atoms": "O8–H16", "length_ang": 1.024, "bond_order": 0.67}, {"atoms": "O8–H20", "length_ang": 1.24, "bond_order": 0.39}]}, {"point": "intermediate 1", "what": "an adduct", "molecules": "GeSiH₇O₃⁻ + H₃O⁺ + 2 H₂O", "free_energy_at_25_C_kJ_per_mol": {"ωB97M-V": 80.7, "PBE0-D3(BJ)": 75.8, "r²SCAN-D4": 63.6, "LC-ωPBE-D3(BJ)": 81.9, "ωB97M-V in C-PCM": 90.0}, "energy_without_thermal_terms_by_ωB97M-V_kJ_per_mol": 22.0, "centre": "Si2", "centre's_charge": 0.92, "centre's_neighbours": [{"atoms": "Si2–H4", "group": "H, which leaves", "length_ang": 1.489, "bond_order": 0.89, "charge": -0.2}, {"atoms": "Si2–O1", "group": "OH", "length_ang": 1.802, "bond_order": 0.51, "charge": -0.91, "hydrogen_bonds_accepted": 1, "angle_from_the_leaving_atom": 88}, {"atoms": "Si2–Ge3", "group": "GeH₃", "length_ang": 2.435, "bond_order": 0.87, "charge": 0.11, "angle_from_the_leaving_atom": 127}, {"atoms": "Si2–O6", "group": "O(O)", "length_ang": 1.883, "bond_order": 0.44, "charge": -0.55, "hydrogen_bonds_accepted": 1, "angle_from_the_leaving_atom": 89}, {"atoms": "Si2–H11", "group": "H", "length_ang": 1.491, "bond_order": 0.9, "charge": -0.19, "angle_from_the_leaving_atom": 116}]}, {"point": "saddle 2", "what": "Between the two ends of its descents, H4–O5 forms, Si2–H4 breaks, O5–O6 breaks and H19 moves from O8 to O6.", "unstable_mode_per_cm": "586i", "that_mode_mostly_changes": ["H4–O5", "O5–O6"], "free_energy_at_25_C_kJ_per_mol": {"ωB97M-V": 127.3, "PBE0-D3(BJ)": 106.2, "r²SCAN-D4": 70.0, "LC-ωPBE-D3(BJ)": 144.9, "ωB97M-V in C-PCM": 133.7}, "energy_without_thermal_terms_by_ωB97M-V_kJ_per_mol": 66.5, "centre": "Si2", "centre's_charge": 1.03, "centre's_neighbours": [{"atoms": "Si2–H4", "group": "H, which leaves", "length_ang": 1.603, "bond_order": 0.58, "charge": -0.2}, {"atoms": "Si2–O1", "group": "OH", "length_ang": 1.733, "bond_order": 0.58, "charge": -0.9, "hydrogen_bonds_accepted": 1, "angle_from_the_leaving_atom": 160}, {"atoms": "Si2–Ge3", "group": "GeH₃", "length_ang": 2.41, "bond_order": 0.89, "charge": 0.12, "angle_from_the_leaving_atom": 89}, {"atoms": "Si2–O5", "group": "O(O)", "length_ang": 1.735, "bond_order": 0.6, "charge": -0.55, "hydrogen_bonds_accepted": 1, "angle_from_the_leaving_atom": 65}, {"atoms": "Si2–H11", "group": "H", "length_ang": 1.492, "bond_order": 0.86, "charge": -0.21, "angle_from_the_leaving_atom": 95}], "other_changing_bonds": [{"atoms": "H4–O5", "length_ang": 1.788, "bond_order": 0.17}, {"atoms": "O5–O6", "length_ang": 1.661, "bond_order": 0.76}, {"atoms": "O6–H19", "length_ang": 1.496, "bond_order": 0.21}, {"atoms": "O8–H19", "length_ang": 1.044, "bond_order": 0.62}]}, {"point": "the products' complex", "molecules": "GeSiH₆O₂ + 4 H₂O", "free_energy_at_25_C_kJ_per_mol": {"ωB97M-V": -428.0, "PBE0-D3(BJ)": -426.4, "r²SCAN-D4": -430.6, "LC-ωPBE-D3(BJ)": -427.4, "ωB97M-V in C-PCM": -426.3}, "energy_without_thermal_terms_by_ωB97M-V_kJ_per_mol": -490.2, "centre": "Si2", "centre's_charge": 1.26, "centre's_neighbours": [{"atoms": "Si2–H4", "group": "H(O), which leaves", "length_ang": 2.284, "bond_order": 0, "charge": 0.39}, {"atoms": "Si2–O1", "group": "OH", "length_ang": 1.648, "bond_order": 0.78, "charge": -0.94, "hydrogen_bonds_accepted": 0}, {"atoms": "Si2–Ge3", "group": "GeH₃", "length_ang": 2.396, "bond_order": 0.91, "charge": 0.13}, {"atoms": "Si2–O6", "group": "OH", "length_ang": 1.659, "bond_order": 0.75, "charge": -0.91, "hydrogen_bonds_accepted": 1}, {"atoms": "Si2–H11", "group": "H", "length_ang": 1.48, "bond_order": 0.89, "charge": -0.18}], "imaginary_modes_counted_as_real_per_cm": ["16i"]}], "barrier": {"at_25_C_kJ_per_mol": {"ωB97M-V": 127.3, "PBE0-D3(BJ)": 106.2, "r²SCAN-D4": 70.0, "LC-ωPBE-D3(BJ)": 144.9, "ωB97M-V in C-PCM": 133.7}, "range_over_the_methods_kJ_per_mol": 74.9, "that_range_as_percent_of_ωB97M-V's_barrier": 59, "by_ωB97M-V_it_runs": "from the separate reactants to saddle 2", "its_parts_by_ωB97M-V_kJ_per_mol": {"energy_in_a_vacuum": 14.2, "the_continuum": 52.4, "zero_point_energy": 3.6, "thermal_enthalpy": -5.7, "minus_T_times_entropy": 63.0}, "the_same_rise_by_the_structures'_B3LYP-D4_kJ_per_mol": 113.5}, "rates": [{"celsius": 25, "barrier_by_ωB97M-V_kJ_per_mol": 127.3, "log10_of_the_rate_per_second_with_1_mol_per_L_of_etchant": {"ωB97M-V": -9.5, "PBE0-D3(BJ)": -5.8, "r²SCAN-D4": 0.5, "LC-ωPBE-D3(BJ)": -12.6, "ωB97M-V in C-PCM": -10.6}, "log10_of_the_dilute_rate_constant_from_the_separate_reactants_by_ωB97M-V_L_per_mol_s": -9.5}, {"celsius": 80, "barrier_by_ωB97M-V_kJ_per_mol": 139.0, "log10_of_the_rate_per_second_with_1_mol_per_L_of_etchant": {"ωB97M-V": -7.7, "PBE0-D3(BJ)": -4.6, "r²SCAN-D4": 0.8, "LC-ωPBE-D3(BJ)": -10.3, "ωB97M-V in C-PCM": -8.6}}], "another_path": {"mechanism": "oxidation in several steps", "points": ["the reactants' complex", "saddle 1", "intermediate 1", {"point": "saddle 3", "what": "Between the two ends of its descents, H19 moves from O8 to O9 and H22 moves from O9 to O1.", "unstable_mode_per_cm": "410i", "that_mode_mostly_changes": ["O9–H19", "O8–H19"], "free_energy_at_25_C_kJ_per_mol": {"ωB97M-V": 76.6, "PBE0-D3(BJ)": 70.7, "r²SCAN-D4": 58.9, "LC-ωPBE-D3(BJ)": 76.2, "ωB97M-V in C-PCM": 82.9}, "energy_without_thermal_terms_by_ωB97M-V_kJ_per_mol": 22.9, "note": "By ωB97M-V, with the thermal terms, it lies under a neighbouring minimum, and so is no barrier from that side.", "centre": "Si2", "centre's_charge": 0.91, "centre's_neighbours": [{"atoms": "Si2–H4", "group": "H, which leaves", "length_ang": 1.499, "bond_order": 0.87, "charge": -0.22}, {"atoms": "Si2–O1", "group": "OH", "length_ang": 1.817, "bond_order": 0.49, "charge": -0.9, "hydrogen_bonds_accepted": 1, "angle_from_the_leaving_atom": 92}, {"atoms": "Si2–Ge3", "group": "GeH₃", "length_ang": 2.421, "bond_order": 0.89, "charge": 0.14, "angle_from_the_leaving_atom": 128}, {"atoms": "Si2–O5", "group": "O(O)", "length_ang": 1.874, "bond_order": 0.45, "charge": -0.55, "hydrogen_bonds_accepted": 1, "angle_from_the_leaving_atom": 88}, {"atoms": "Si2–H11", "group": "H", "length_ang": 1.489, "bond_order": 0.9, "charge": -0.19, "angle_from_the_leaving_atom": 114}], "other_changing_bonds": [{"atoms": "O1–H22", "length_ang": 1.562, "bond_order": 0.18}, {"atoms": "O8–H19", "length_ang": 1.157, "bond_order": 0.47}, {"atoms": "O9–H19", "length_ang": 1.27, "bond_order": 0.37}, {"atoms": "O9–H22", "length_ang": 1.026, "bond_order": 0.66}]}, {"point": "intermediate 2", "what": "an adduct", "molecules": "GeSiH₈O₃ + 3 H₂O", "free_energy_at_25_C_kJ_per_mol": {"ωB97M-V": 37.3, "PBE0-D3(BJ)": 41.5, "r²SCAN-D4": 36.6, "LC-ωPBE-D3(BJ)": 41.6, "ωB97M-V in C-PCM": 34.0}, "energy_without_thermal_terms_by_ωB97M-V_kJ_per_mol": -14.3, "centre": "Si2", "centre's_charge": 0.83, "centre's_neighbours": [{"atoms": "Si2–H4", "group": "H, which leaves", "length_ang": 1.476, "bond_order": 0.92, "charge": -0.16}, {"atoms": "Si2–O1", "group": "OH₂", "length_ang": 2.367, "bond_order": 0.19, "charge": -0.76, "hydrogen_bonds_accepted": 0, "angle_from_the_leaving_atom": 80}, {"atoms": "Si2–Ge3", "group": "GeH₃", "length_ang": 2.392, "bond_order": 0.96, "charge": 0.2, "angle_from_the_leaving_atom": 121}, {"atoms": "Si2–O5", "group": "O(O)", "length_ang": 1.754, "bond_order": 0.58, "charge": -0.54, "hydrogen_bonds_accepted": 1, "angle_from_the_leaving_atom": 101}, {"atoms": "Si2–H11", "group": "H", "length_ang": 1.478, "bond_order": 0.92, "charge": -0.15, "angle_from_the_leaving_atom": 114}]}, {"point": "saddle 4", "what": "Between the two ends of its descents, H4–O6 forms, Si2–H4 breaks, O5–O6 breaks, H17 moves from O1 to O7 and H18 moves from O7 to O5.", "unstable_mode_per_cm": "668i", "that_mode_mostly_changes": ["H4–O6", "O5–O6"], "free_energy_at_25_C_kJ_per_mol": {"ωB97M-V": 133.1, "PBE0-D3(BJ)": 109.0, "r²SCAN-D4": 71.3, "LC-ωPBE-D3(BJ)": 151.7, "ωB97M-V in C-PCM": 128.2}, "energy_without_thermal_terms_by_ωB97M-V_kJ_per_mol": 77.6, "centre": "Si2", "centre's_charge": 1.0, "centre's_neighbours": [{"atoms": "Si2–H4", "group": "H, which leaves", "length_ang": 1.598, "bond_order": 0.55, "charge": -0.14}, {"atoms": "Si2–O1", "group": "OH₂", "length_ang": 1.833, "bond_order": 0.46, "charge": -0.72, "hydrogen_bonds_accepted": 0, "angle_from_the_leaving_atom": 162}, {"atoms": "Si2–Ge3", "group": "GeH₃", "length_ang": 2.398, "bond_order": 0.92, "charge": 0.16, "angle_from_the_leaving_atom": 94}, {"atoms": "Si2–O6", "group": "O(O)", "length_ang": 1.701, "bond_order": 0.68, "charge": -0.57, "hydrogen_bonds_accepted": 0, "angle_from_the_leaving_atom": 63}, {"atoms": "Si2–H11", "group": "H", "length_ang": 1.485, "bond_order": 0.87, "charge": -0.19, "angle_from_the_leaving_atom": 97}], "other_changing_bonds": [{"atoms": "H4–O6", "length_ang": 1.716, "bond_order": 0.21}, {"atoms": "O5–O6", "length_ang": 1.718, "bond_order": 0.69}]}, "the products' complex"], "barrier_at_25_C_kJ_per_mol": {"ωB97M-V": 133.1, "PBE0-D3(BJ)": 109.0, "r²SCAN-D4": 71.3, "LC-ωPBE-D3(BJ)": 151.7, "ωB97M-V in C-PCM": 128.2}}, "net_reaction": {"about": "That bond's reaction with the neutral reagent, between separate molecules in the continuum with no explicit water, each at 1 mol/L but for water, which is pure. The path's own products may differ from these, as by taking up water. Against eight measured equilibria, ωB97M-V's net reactions are 28 kJ/mol (109%) too favourable for the four in which HF replaces a borate's OH, and 6 (47%) off on average for the rest.", "smiles": "OO + O[SiH2][GeH3] >> O + O[SiH](O)[GeH3]", "free_energy_at_25_C_kJ_per_mol": {"ωB97M-V": -437.7, "PBE0-D3(BJ)": -431.0, "r²SCAN-D4": -434.2, "LC-ωPBE-D3(BJ)": -438.1, "CCSD(T)": -449.3, "ωB97M-V in C-PCM": -434.9}, "energy_without_thermal_terms_by_ωB97M-V_kJ_per_mol": -455.9}, "other_saddles_or_held_points": {"about": "These are the structures' own B3LYP-D4 energies, with no thermal terms, above the reactants' complex. None is on the paths above.", "list": [{"between": ["the reactants' complex", "the products' complex"], "is_a_saddle": true, "energy_kJ_per_mol": 109.3, "changing_bonds_ang": ["Si–H 1.60", "H–O 1.77", "O–O 1.67", "O–H 1.37", "O–H 1.48", "O–H 1.05", "O–H 1.09"]}]}, "starts_in_the_search": 7852, "series": ["Si(GeH₃)–H, with H or OH on the centre, in which what changes is the number of OH groups on the centre", "SiH(GeH₃)(OH)–H with each etchant"], "structures_ang": {"the separate cluster": ["O 0.333 -1.542 1.382", "Si -0.451 -0.952 0.032", "Ge 0.114 1.328 -0.421", "H 1.301 -1.498 1.406", "H -1.893 -1.094 0.346", "H -0.136 -1.789 -1.157", "H 1.632 1.480 -0.653", "H -0.284 2.247 0.753", "H -0.616 1.819 -1.689"], "the reactants' complex": ["O 0.552 1.720 -0.606", "Si -0.168 1.406 -2.071", "Ge -1.160 -0.769 -2.198", "H -1.204 2.432 -2.367", "O -0.658 1.462 1.796", "O 0.417 1.319 2.747", "O -1.573 -1.016 1.747", "O 2.175 0.184 0.969", "O 0.767 -2.187 0.968", "H 0.012 1.682 0.229", "H 0.918 1.523 -3.075", "H -1.737 -0.989 -3.615", "H -2.318 -0.936 -1.192", "H -0.128 -1.885 -1.935", "H 1.355 -1.396 0.933", "H 1.145 0.926 2.199", "H -2.187 -1.100 1.001", "H -0.754 -1.497 1.455", "H 1.826 0.722 0.221", "H 3.137 0.304 0.970", "H -1.069 0.542 1.785", "H 0.653 -2.448 0.040"], "saddle 1": ["O -2.336 -0.718 0.124", "Si -1.084 0.217 0.999", "Ge 0.518 -1.614 1.011", "H -1.208 1.286 -0.028", "O 0.051 2.533 2.074", "O 0.414 1.164 1.706", "O 1.269 0.003 -2.142", "O 1.858 1.582 -0.403", "O -1.230 -0.696 -2.336", "H -2.552 -1.589 0.490", "H -1.840 0.420 2.267", "H 0.240 -2.640 -0.118", "H 2.015 -1.236 0.886", "H 0.409 -2.419 2.334", "H -0.102 2.451 3.032", "H 1.320 1.433 0.455", "H 1.771 -0.811 -1.970", "H 0.284 -0.265 -2.179", "H 1.660 2.485 -0.704", "H 1.522 0.777 -1.284", "H -1.276 -1.570 -2.752", "H -1.701 -0.791 -1.461"], "intermediate 1": ["O -2.280 -0.687 0.082", "Si -1.057 0.245 1.021", "Ge 0.544 -1.589 1.039", "H -1.171 1.328 0.006", "O 0.029 2.527 2.165", "O 0.401 1.162 1.784", "O 1.233 -0.068 -2.190", "O 1.868 1.594 -0.418", "O -1.197 -0.664 -2.339", "H -2.501 -1.566 0.427", "H -1.870 0.407 2.260", "H 0.273 -2.614 -0.094", "H 2.042 -1.212 0.919", "H 0.433 -2.402 2.358", "H -0.225 2.416 3.098", "H 1.362 1.464 0.438", "H 1.730 -0.880 -1.983", "H 0.203 -0.321 -2.217", "H 1.669 2.499 -0.706", "H 1.457 0.637 -1.435", "H -1.282 -1.530 -2.767", "H -1.659 -0.749 -1.448"], "saddle 2": ["O -1.497 1.090 -0.530", "Si -0.339 0.430 -1.638", "Ge 1.478 1.838 -0.916", "H 0.726 -0.581 -2.282", "O -0.553 -1.241 -1.221", "O -1.821 -1.592 -0.208", "O -0.729 1.234 2.050", "O -0.538 -1.315 1.954", "O 1.568 -1.912 0.562", "H -2.302 0.555 -0.431", "H -0.938 0.848 -2.939", "H 1.109 3.201 -0.272", "H 2.348 1.096 0.136", "H 2.438 2.152 -2.093", "H 0.383 -1.536 1.587", "H -1.951 -2.522 -0.464", "H 0.128 1.686 2.103", "H -1.007 1.307 1.095", "H -1.146 -1.483 1.123", "H -0.561 -0.292 2.088", "H 2.210 -1.184 0.520", "H 0.993 -1.779 -0.224"], "the products' complex": ["O 0.723 -2.092 -0.163", "Si 0.432 -1.197 -1.515", "Ge 2.214 0.363 -1.875", "H -0.944 0.566 -1.051", "O -1.130 0.681 2.114", "O -0.999 -0.363 -1.415", "O -0.801 2.045 -0.251", "O 1.319 -0.550 1.966", "O -2.613 -1.151 0.742", "H 0.971 -1.579 0.655", "H 0.266 -2.182 -2.607", "H 3.552 -0.360 -2.143", "H 2.409 1.255 -0.629", "H 1.934 1.294 -3.075", "H -1.762 0.015 1.737", "H -1.527 1.001 2.937", "H 0.114 2.359 -0.327", "H -0.881 1.708 0.673", "H 1.942 0.121 1.646", "H 0.469 -0.063 2.101", "H -2.150 -0.956 -0.105", "H -3.540 -0.915 0.584"], "saddle 3": ["O -0.274 0.684 -2.195", "Si 1.080 0.336 -1.033", "Ge 0.243 -1.932 -0.896", "H 0.715 1.500 -0.162", "O 2.245 -0.216 0.327", "O 3.150 0.856 0.730", "O 0.437 -0.394 2.339", "O -1.846 0.590 1.624", "O -2.396 0.830 -0.726", "H -0.182 1.531 -2.660", "H 2.185 0.622 -1.988", "H 0.976 -2.877 0.087", "H 0.334 -2.609 -2.288", "H -1.254 -1.987 -0.507", "H -0.928 0.194 1.849", "H 2.543 1.542 1.072", "H 1.154 -0.382 1.647", "H 0.337 -1.326 2.586", "H -2.071 0.689 0.493", "H -1.882 1.473 2.030", "H -2.983 0.098 -0.978", "H -1.584 0.776 -1.350"], "intermediate 2": ["O -0.559 0.659 -2.430", "Si 1.142 0.295 -0.826", "Ge 0.147 -1.880 -0.799", "H 0.451 1.445 -0.212", "O 2.323 -0.081 0.416", "O 3.133 1.098 0.698", "O 0.643 -0.455 2.626", "O -1.850 0.441 1.797", "O -2.647 1.047 -0.766", "H -0.398 1.473 -2.931", "H 1.993 0.651 -1.982", "H 0.809 -2.797 0.250", "H 0.311 -2.542 -2.183", "H -1.359 -1.799 -0.485", "H -0.948 0.127 2.055", "H 4.001 0.832 0.342", "H 1.330 -0.367 1.928", "H 0.590 -1.407 2.799", "H -2.330 0.815 0.143", "H -2.035 1.182 2.394", "H -3.372 0.429 -0.942", "H -1.378 0.834 -1.891"], "saddle 4": ["O 0.267 -1.259 -0.086", "Si 1.526 -0.019 -0.571", "Ge 2.257 0.449 1.664", "H 2.208 1.285 -1.194", "O -1.153 0.710 -1.580", "O 0.526 1.046 -1.441", "O -1.300 -1.914 -2.044", "O -1.964 1.618 0.835", "O -1.213 -0.714 1.920", "H -0.347 -1.077 0.725", "H 2.318 -1.025 -1.324", "H 3.742 0.876 1.643", "H 2.121 -0.734 2.650", "H 1.455 1.634 2.247", "H -1.322 1.365 -2.279", "H -1.672 1.359 -0.080", "H -0.303 -1.658 -0.826", "H -1.377 -0.927 -2.124", "H -1.362 2.330 1.102", "H -0.856 -2.214 -2.853", "H -1.983 -1.300 1.987", "H -1.569 0.170 1.627"]}, "run_times": ["search by a learned potential (OrbMol-v2) plus a model of solvation, 2 runs (13 to 22 atoms): 121 to 1,249 s each on 16 vCPUs (AMD EPYC).", "convergence of saddles, with the descents to their ends, by B3LYP-D4 in C-PCM water, in PySCF, 6 runs (22 atoms): 355 to 632 s each on 8 vCPUs (AMD EPYC).", "relaxation of the lowest candidates by B3LYP-D4 in C-PCM water, in PySCF, 5 runs (22 atoms): 28 to 288 s each on 8 vCPUs (AMD EPYC, Intel Xeon).", "vibrations by B3LYP-D4 in C-PCM water, in PySCF, 8 runs (22 atoms): 432 to 793 s each on 16 vCPUs (AMD EPYC, Intel Xeon).", "def2-TZVPD single points in PySCF, in four functionals in SMD water, and in ωB97M-V also in C-PCM and a vacuum, 16 runs (3 to 22 atoms): 18 to 736 s each on 4 vCPUs (AMD EPYC, Intel Xeon).", "search by a learned potential (OrbMol-v2) plus a model of solvation, 4 runs (3 to 10 atoms): 10 to 215 s each on 4 vCPUs (AMD EPYC).", "relaxation of the lowest candidates by B3LYP-D4 in C-PCM water, in PySCF, 5 runs (3 to 13 atoms): 17 to 130 s each on 4 vCPUs (AMD EPYC).", "vibrations by B3LYP-D4 in C-PCM water, in PySCF, 5 runs (3 to 13 atoms): 7 to 184 s each on 4 vCPUs (AMD EPYC, Intel Xeon)."]}